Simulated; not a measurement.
{"formula": "TlCr2Se4", "space_group": "P2/m", "property": "electric field gradients and quadrupole couplings", "method": {"name": "r²SCAN+rVV10", "program": "dft", "known_error": "In our tests on 74 crystals, none a known magnet or with a U, 83 quadrupole couplings lay typically 10% from the measured ones, but small ones can be far off, and in four salts with nearly degenerate d orbitals Fe's Mössbauer splittings were mostly 1.6 to 3 times too large."}, "notes": ["The gradients are for atoms at rest. Vzz is the tensor's principal value of largest size. A coupling is the size of eQVzz/h, for the isotope's tabulated quadrupole moment Q (Stone, IAEA, INDC(NDS)-0833, 2021). A site's number counts its element's sites in the structure's order.", "Spin–orbit coupling is left out, which can move the gradients at and beside Tl. In our tests it moved some heavy elements' by next to nothing, and Bi's in Bi₂Se₃ by over half.", "We haven't compared a gradient at Tl with measurement, so the known error doesn't cover it.", "The gradients are those of the magnetic state, whose order, uneven filling of the orbitals or slight distortion can give a site a gradient or an asymmetry that the structure's symmetry forbids. Where it makes a site's atoms differ, the largest is given. An NQR line leaves out the hyperfine field of that order, which would split it.", "The remaining notes are on the crystal's structure and ground state.", "Without a U, r²SCAN+rVV10 can turn an insulating sulfide or selenide with moments into a metal, as r²SCAN did GaV₄S₈ in our tests, though most such metals had no gap in HSE06 either.", "r²SCAN+rVV10 can give a metal moments that are too large, or that the real one lacks, and can choose the wrong order."], "caution": "Some of these results are doubtful; see the notes after them.", "structure": {"cell": {"a": 6.182, "b": 3.627, "c": 7.733, "beta": 90.51}, "sites": [["Tl", "1a", 0, 0, 0], ["Cr", "1c", 0, 0, 0.5], ["Cr", "1h", 0.5, 0.5, 0.5], ["Se", "2m", 0.3342, 0, 0.3161], ["Se", "2n", 0.1674, 0.5, 0.6834]], "relaxed_in": "r²SCAN+rVV10", "starting_structure": "a calculated one, made by putting other elements into a structure from the Materials Project or the Crystallography Open Database and relaxing it with the learned potential PET-OMat"}, "values": {"sites": {"Tl": {"Vzz_1e21_V_per_m2": -12.1, "asymmetry": 0.18}, "Cr1": {"Vzz_1e21_V_per_m2": 0.58, "asymmetry": 0.68, "Vzz_axis": "at 46° to its shortest bond (to Se)", "isotope": "53Cr", "quadrupole_coupling_size_MHz": 2.1, "highest_NQR_line_MHz": 1.13}, "Cr2": {"Vzz_1e21_V_per_m2": 0.26, "asymmetry": 0.01, "Vzz_axis": "along a", "isotope": "53Cr", "quadrupole_coupling_size_MHz": 0.932, "highest_NQR_line_MHz": 0.466}, "Se1": {"Vzz_1e21_V_per_m2": -6.32, "asymmetry": 0.23}, "Se2": {"Vzz_1e21_V_per_m2": -3.0, "asymmetry": 0.75}}}, "ground_state": {"method": "r²SCAN+rVV10", "program": "dft", "energy_above_hull_meV_per_atom": 33, "magnetic_order": "ferromagnetic"}, "notes_on_the_results": {"notes": ["At Cr2, a coarser mesh of k-points changes the gradient by 6%.", "By Löwdin's projections, Cr1's d orbitals hold 4.78 electrons, and dxy + dx²−y² − (dxz + dyz)/2 − dz² is +0.02, with z along the axis of Vzz; Cr2's d orbitals hold 4.78 electrons, and dxy + dx²−y² − (dxz + dyz)/2 − dz² is −0.01, with z along the axis of Vzz. These counts move charge from anions to cations, so they compare only between sites with like neighbours, and to about 0.03 electron. A positive imbalance makes Vzz more positive, but uneven p orbitals, which aren't counted, often outweigh it.", "At Tl, Se1 and Se2, a coarser mesh of k-points may change the gradient by up to a quarter, or by 0.04 × 10²¹ V/m² where it is small."]}, "run_times": {"this_property": ["r²SCAN+rVV10 single point with electric field gradients, 2 runs (7 atoms, spin-polarised): 74 s (1,092 k-points) and 2.9 min (2,240 k-points) on 16 vCPUs (Intel Xeon).", "r²SCAN+rVV10 single point (7 atoms, 512 k-points, spin-polarised): 78 s on 16 vCPUs (Intel Xeon).", "Together these used 87 vCPU-minutes."]}}